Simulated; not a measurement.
{"formula": "Ru2Zn3Sn2", "space_group": "Pnma", "property": "orbital make-up of the electronic states", "method": {"name": "r²SCAN, with Löwdin's projections of the states", "program": "our DFT code", "known_error": "In our tests on 61 crystals, our DFT code and VASP agreed within 0.05 eV on a centre and 1 point on a share nine times in ten, but another choice of orbitals often changes a share by 10 to 60% of itself, and typically moves a centre by 0.1 eV, or by 0.3 for an early metal's d and 0.7 for a metal's p."}, "notes": ["Our DFT code projects the states on free atoms' orbitals, made orthogonal by Löwdin's method, and our own script averages over energy, so counts and shares are approximate.", "A shell's centre is the mean energy of the middle 80% of its filled states, over all its element's atoms, and its marks are the means around their 10% and 90% points. Its count includes its share of the bonds, so a formally empty shell has one too.", "In our tests against measurement (in arXiv:1505.05245 and arXiv:2007.11150), r²SCAN put the d states of Zn and Cd 1.6 to 3.2 eV too high.", "Energies are from the Fermi level, and states are counted down to −12 eV, or −17 for Zn 3d, Sn 5s and Sn 5p. A shell may have gaps between its marks, so its centre is a mean and needn't be a level. Weight in a distant band can pull a mark far out, and the centre too.", "Densities of states are of both spins, and are converged to about 5%, except beside narrow peaks and in dips. Those at the Fermi level are averaged over about 0.1 eV, so beside a steep edge they take in its tail.", "The rest of the states lies in shells that aren't named, such as most elements' outer s, or in no orbital, as between the atoms. Most metals' empty p shells aren't projected on, so their neighbours' counts and shares take in part of that weight.", "These states are calculated without spin–orbit coupling, which would split Sn 5p."], "structure": {"cell": {"a": 8.217, "b": 4.14, "c": 13.746}, "sites": [["Ru", "4c", 0.0416, 0.25, 0.1446], ["Ru", "4c", 0.1497, 0.25, 0.3693], ["Zn", "4c", 0.1576, 0.25, 0.8681], ["Zn", "4c", 0.4118, 0.25, 0.7576], ["Zn", "4c", 0.4634, 0.25, 0.9604], ["Sn", "4c", 0.3451, 0.25, 0.1963], ["Sn", "4c", 0.3539, 0.25, 0.5226]], "relaxed_in": "r²SCAN", "starting_structure": "a measured one from the Crystallography Open Database"}, "values": {"filled_shells": {"Ru 4d": {"electrons_per_atom": 7.8, "centre_eV": -2.16, "lower_mark_eV": -4.9, "upper_mark_eV": -0.7}, "Zn 3d": {"electrons_per_atom": 10.0, "centre_eV": -7.46, "lower_mark_eV": -8.0, "upper_mark_eV": -6.8}, "Sn 5s": {"electrons_per_atom": 1.5, "centre_eV": -7.74, "lower_mark_eV": -9.9, "upper_mark_eV": -3.7}, "Sn 5p": {"electrons_per_atom": 2.9, "centre_eV": -3.51, "lower_mark_eV": -7.4, "upper_mark_eV": -0.9}}, "states_at_the_fermi_level_per_eV_per_atom": 0.26, "mean_states_per_eV_per_atom_in_ranges_from_the_fermi_level": {"−1.5 to 0 eV": 0.69, "−0.3 to 0 eV": 0.29, "0 to 0.3 eV": 0.26, "0 to 1.5 eV": 0.3}, "shares_at_the_fermi_level_percent": {"Ru 4d": 57, "Sn 5p": 24, "Zn 3d": 2, "Sn 5s": 2, "the rest": 15}, "states_at_the_fermi_level_per_eV_per_atom_of_its_element": {"Ru 4d": 0.52, "Zn 3d": 0.012, "Sn 5s": 0.015, "Sn 5p": 0.22}}, "ground_state": {"method": "r²SCAN", "program": "our DFT code", "energy_above_hull_meV_per_atom": 0, "magnetic_order": "none"}, "notes_on_the_results": {"notes": ["Within 1.5 eV of the Fermi level the density of states, per eV and atom and averaged over about 0.1 eV, is highest (1.19) at −1.15 eV. Within 1.5 eV of the Fermi level it is lowest (0.23) at +0.45 eV."]}, "run_times": {"this_property": ["Our DFT code, r²SCAN single point with density of states (28 atoms, 135 k-points, 640-point k-mesh for the density of states): 2.2 min on 16 vCPUs (AMD EPYC)."]}}